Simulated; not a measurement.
{"material": "amorphous Ti₀.₆Nb₀.₄O₂.₂ on InGaAs₂", "family": "amorphous insulators on silicon, germanium and other cubic channels", "design": {"channel": "InGaAs2", "host": "Ti", "guest": "Nb", "share": 0.4, "nitrogen": 0}, "what": "one cell of amorphous Ti₀.₆Nb₀.₄O₂.₂", "formula": "Nb12Ti18O66", "method": "Quenched from the melt with the learned potential PET-MAD, which also gave the vibrations, and relaxed with its cell in r²SCAN (our DFT code). The gap with vibrations is from one snapshot, so its difference from the gap at rest is noisy. A gap is at Γ. It passes over one filled level for every 20 anions, and up to as many empty ones that are spread over fewer than ten atoms. The optical permittivity is from r²SCAN in VASP.", "check_against_measurements": {"summary": "This method failed its check, against internal photoemission from one group on 12 channels and photoemission from seven groups on silicon. Between channels, a change in the insulator's conduction edge over the channel's valence edge was 0.68 eV off (root mean square), where 0.5 was allowed and predicting no change gives 0.70. A change of insulator was 0.69 eV off for electrons, against 0.64, and 0.87 for holes, against 0.92. Without silica, both were about twice as far off as predicting no change. Against internal photoemission, the conduction edges of insulators other than silica lay 0.5 eV too low on silicon, on average, and 0.5 eV too high on germanium. Barriers for holes were 0.7 eV too high on average, and Al₂O₃'s and HfO₂'s on silicon 0.9 to 2.3 eV too high. Nine of the alloy channels weren't compared, SiGe among them. The channel's gap, which the barrier for electrons subtracts, is unchecked, as are the density, the permittivity and the bonds.", "properties": {}}, "caveats": ["By our own rule, a cell is partly crystallised if its cations' strongest Bragg peak is over half a perfect crystal's. Glassy ones have 0.15 to 0.4 of it, and some lie between.", "The hybrid's gaps of these glasses can miss those of real films by about 2 eV either way. Silica's is 9.9 eV against a measured 8.9 (Afanas'ev and Stesmans, 2000)."], "quench_ps": 13.8, "partly_crystallised": false, "density_g_cm3": 3.177, "optical_permittivity_zz": 3.841, "gap_ev": {"r2scan": 3.496, "hse06": 4.616, "dielectric_dependent_pbe0": 5.48, "dielectric_dependent_pbe0_with_vibrations": 5.167}, "cations": {"Nb": {"anions_around": 5.417, "median_bond_angstrom": 1.927}, "Ti": {"anions_around": 4.833, "median_bond_angstrom": 1.859}}, "largest_force_left_ev_angstrom": 0.031, "structure_from_learned_potential": {"lattice_angstrom": [[11.633, 0.0, 0.0], [0.0, 11.633, 0.0], [0.0, 0.0, 11.633]], "sites_fractional": [["O", 0.4128, 0.7893, 0.5414], ["Nb", 0.5178, 0.3136, 0.315], ["O", 0.2284, 0.1103, 0.9274], ["O", 0.1309, 0.8382, 0.8946], ["Ti", 0.6393, 0.5009, 0.094], ["O", 0.4979, 0.5654, 0.0443], ["O", 0.967, 0.8644, 0.0557], ["Ti", 0.1567, 0.7017, 0.3664], ["O", 0.3531, 0.9478, 0.9047], ["O", 0.844, 0.8448, 0.5427], ["O", 0.398, 0.5397, 0.581], ["O", 0.2664, 0.5962, 0.4018], ["O", 0.6823, 0.2762, 0.3304], ["O", 0.7236, 0.7495, 0.7203], ["Nb", 0.6761, 0.0808, 0.9798], ["Ti", 0.8503, 0.1962, 0.5085], ["O", 0.327, 0.9725, 0.1417], ["O", 0.2689, 0.3501, 0.5811], ["Ti", 0.275, 0.2275, 0.252], ["O", 0.0161, 0.2494, 0.9265], ["O", 0.8551, 0.476, 0.3275], ["O", 0.9286, 0.2457, 0.3609], ["Ti", 0.0813, 0.6325, 0.7399], ["Ti", 0.2695, 0.8024, 0.6025], ["Ti", 0.4783, 0.5052, 0.7071], ["O", 0.225, 0.3471, 0.9183], ["O", 0.455, 0.6303, 0.804], ["O", 0.8666, 0.9002, 0.8535], ["O", 0.3922, 0.3933, 0.7672], ["O", 0.906, 0.4336, 0.9717], ["O", 0.2178, 0.6973, 0.7071], ["O", 0.6977, 0.2411, 0.9607], ["Ti", 0.8511, 0.2869, 0.9856], ["Nb", 0.2293, 0.3596, 0.7493], ["O", 0.9741, 0.7602, 0.7253], ["Ti", 0.7472, 0.6462, 0.3394], ["O", 0.8, 0.0645, 0.443], ["O", 0.7004, 0.5246, 0.9511], ["Ti", 0.9685, 0.7944, 0.9076], ["O", 0.0045, 0.6015, 0.5943], ["O", 0.7251, 0.2531, 0.5864], ["O", 0.8448, 0.2935, 0.7939], ["O", 0.6169, 0.901, 0.4426], ["O", 0.6052, 0.6627, 0.4015], ["Ti", 0.7278, 0.8286, 0.8569], ["O", 0.0162, 0.6308, 0.8871], ["O", 0.0182, 0.6341, 0.3607], ["O", 0.134, 0.2318, 0.7284], ["Ti", 0.9951, 0.1735, 0.7724], ["Nb", 0.7752, 0.3797, 0.6784], ["Ti", 0.0296, 0.1634, 0.2463], ["O", 0.9372, 0.1515, 0.6248], ["O", 0.1313, 0.4793, 0.7399], ["O", 0.3517, 0.7513, 0.0385], ["O", 0.8621, 0.1082, 0.9619], ["Nb", 0.473, 0.6884, 0.953], ["Ti", 0.7695, 0.9133, 0.423], ["O", 0.6643, 0.982, 0.8563], ["Nb", 0.8171, 0.3335, 0.2606], ["O", 0.8382, 0.5391, 0.7401], ["Ti", 0.847, 0.5572, 0.8989], ["Nb", 0.9154, 0.0092, 0.0893], ["O", 0.5188, 0.0906, 0.0222], ["O", 0.8237, 0.715, 0.9388], ["Ti", 0.3658, 0.0591, 0.0196], ["Nb", 0.203, 0.9635, 0.8351], ["O", 0.5982, 0.7828, 0.9513], ["Nb", 0.3127, 0.4494, 0.4651], ["Nb", 0.9776, 0.5048, 0.4615], ["Ti", 0.5118, 0.7866, 0.4206], ["O", 0.5347, 0.3999, 0.1872], ["O", 0.4335, 0.802, 0.287], ["O", 0.3093, 0.1982, 0.0979], ["O", 0.6272, 0.4481, 0.6911], ["Nb", 0.8517, 0.7082, 0.6266], ["O", 0.0528, 0.0373, 0.806], ["O", 0.7506, 0.3801, 0.1214], ["Ti", 0.326, 0.8229, 0.1762], ["O", 0.3111, 0.3665, 0.3172], ["O", 0.2504, 0.9361, 0.6832], ["O", 0.7001, 0.5988, 0.1944], ["O", 0.1684, 0.8025, 0.4862], ["Nb", 0.154, 0.2389, 0.0142], ["O", 0.1906, 0.7767, 0.2344], ["O", 0.7443, 0.9994, 0.104], ["O", 0.9034, 0.244, 0.1452], ["O", 0.9358, 0.0323, 0.2499], ["O", 0.1302, 0.2912, 0.1691], ["O", 0.0622, 0.0969, 0.0921], ["O", 0.1139, 0.4373, 0.449], ["O", 0.8887, 0.3888, 0.5542], ["O", 0.4791, 0.3973, 0.4439], ["O", 0.4291, 0.1825, 0.2939], ["O", 0.1655, 0.1387, 0.3207], ["O", 0.7916, 0.792, 0.3181], ["O", 0.8135, 0.6171, 0.4938]]}, "structure_after_r2scan": {"lattice_angstrom": [[11.459, -0.075, 0.033], [-0.075, 12.286, -0.09], [0.033, -0.09, 11.261]], "sites_fractional": [["O", 0.4022, 0.7858, 0.5519], ["Nb", 0.5072, 0.3137, 0.3172], ["O", 0.2397, 0.1163, 0.9148], ["O", 0.1312, 0.8531, 0.8928], ["Ti", 0.6327, 0.4975, 0.1145], ["O", 0.5016, 0.586, 0.1043], ["O", 0.9877, 0.8628, 0.0788], ["Ti", 0.1688, 0.6912, 0.3445], ["O", 0.3543, 0.9567, 0.8889], ["O", 0.8448, 0.8348, 0.5452], ["O", 0.3853, 0.5369, 0.589], ["O", 0.2791, 0.5914, 0.3824], ["O", 0.6745, 0.2808, 0.3311], ["O", 0.7266, 0.7552, 0.7313], ["Nb", 0.6835, 0.0868, 0.9561], ["Ti", 0.843, 0.1749, 0.5036], ["O", 0.3288, 0.9659, 0.1301], ["O", 0.2641, 0.3507, 0.5749], ["Ti", 0.2697, 0.2191, 0.2579], ["O", 0.0132, 0.2637, 0.936], ["O", 0.8866, 0.446, 0.3262], ["O", 0.9194, 0.2254, 0.3623], ["Ti", 0.0803, 0.6288, 0.7474], ["Ti", 0.2535, 0.8009, 0.5992], ["Ti", 0.4775, 0.4929, 0.7092], ["O", 0.2322, 0.3452, 0.9208], ["O", 0.4723, 0.6027, 0.825], ["O", 0.8832, 0.9076, 0.8973], ["O", 0.3931, 0.3832, 0.7634], ["O", 0.8866, 0.4457, 0.9667], ["O", 0.2112, 0.702, 0.7112], ["O", 0.6979, 0.2419, 0.9531], ["Ti", 0.8482, 0.2988, 0.9797], ["Nb", 0.2216, 0.3614, 0.7428], ["O", 0.9694, 0.7571, 0.7402], ["Ti", 0.73, 0.6613, 0.3545], ["O", 0.7869, 0.0498, 0.4432], ["O", 0.677, 0.5535, 0.9671], ["Ti", 0.9812, 0.7885, 0.9357], ["O", 0.0036, 0.6117, 0.5962], ["O", 0.7328, 0.2611, 0.5763], ["O", 0.8475, 0.3037, 0.7916], ["O", 0.6063, 0.897, 0.4709], ["O", 0.5864, 0.6678, 0.4184], ["Ti", 0.7351, 0.8376, 0.8674], ["O", 0.0204, 0.6345, 0.9027], ["O", 0.0254, 0.6297, 0.3458], ["O", 0.1158, 0.2468, 0.7336], ["Ti", 0.9784, 0.1708, 0.785], ["Nb", 0.7794, 0.3832, 0.6719], ["Ti", 0.0194, 0.1529, 0.2356], ["O", 0.9258, 0.1446, 0.631], ["O", 0.1363, 0.4858, 0.7444], ["O", 0.3817, 0.7521, 0.0207], ["O", 0.8669, 0.1166, 0.9245], ["Nb", 0.5092, 0.6701, 0.969], ["Ti", 0.758, 0.9048, 0.4347], ["O", 0.6766, 0.9788, 0.8365], ["Nb", 0.8161, 0.3247, 0.2585], ["O", 0.8303, 0.5519, 0.7474], ["Ti", 0.8372, 0.5713, 0.9071], ["Nb", 0.9244, 0.0032, 0.0548], ["O", 0.5247, 0.0894, 0.0043], ["O", 0.8285, 0.7215, 0.9502], ["Ti", 0.3691, 0.0583, 0.0122], ["Nb", 0.2014, 0.9712, 0.8254], ["O", 0.613, 0.7878, 0.9599], ["Nb", 0.311, 0.4543, 0.4606], ["Nb", 0.9823, 0.5137, 0.454], ["Ti", 0.5017, 0.7909, 0.4285], ["O", 0.5277, 0.3866, 0.1782], ["O", 0.4352, 0.811, 0.2846], ["O", 0.3106, 0.1877, 0.1023], ["O", 0.6291, 0.4459, 0.6836], ["Nb", 0.8541, 0.7073, 0.6346], ["O", 0.0555, 0.0484, 0.8076], ["O", 0.748, 0.3793, 0.1203], ["Ti", 0.3373, 0.8227, 0.159], ["O", 0.3127, 0.3584, 0.3152], ["O", 0.2328, 0.9356, 0.666], ["O", 0.7122, 0.5728, 0.226], ["O", 0.1666, 0.788, 0.4683], ["Nb", 0.1612, 0.2365, 0.0068], ["O", 0.2026, 0.7617, 0.2079], ["O", 0.7509, 0.0103, 0.079], ["O", 0.8972, 0.2407, 0.138], ["O", 0.926, 0.0323, 0.2252], ["O", 0.1283, 0.2793, 0.1682], ["O", 0.0611, 0.095, 0.0707], ["O", 0.1225, 0.4525, 0.4504], ["O", 0.8979, 0.4136, 0.5639], ["O", 0.4807, 0.4072, 0.4446], ["O", 0.4241, 0.1824, 0.3089], ["O", 0.1551, 0.1301, 0.3173], ["O", 0.768, 0.7999, 0.3158], ["O", 0.8159, 0.6184, 0.4856]]}, "run_times": ["r²SCAN and HSE06 on the channel's crystal in our DFT code (8 atoms): 279 s on 16 vCPUs (AMD EPYC).", "melt, quench and vibrations of the glass with PET-MAD, 6 runs (96 atoms): 1,550 to 1,651 s each on 4 vCPUs (AMD EPYC).", "r²SCAN relaxation of the glass in our DFT code, 6 runs (96 atoms): 234 to 542 s each on 16 vCPUs (AMD EPYC).", "levels of the glass in our DFT code, once with HSE06 and twice with dielectric-dependent PBE0, 6 runs (96 atoms): 279 to 1,022 s each on 16 vCPUs (AMD EPYC, Intel Xeon).", "melt and quench of the insulator on the channel with PET-MAD, 10 runs (244 atoms): 596 to 1,836 s each on 16 vCPUs (AMD EPYC, Intel Xeon).", "r²SCAN relaxation of the stack in our DFT code, 10 runs (244 atoms): 278 to 617 s each on 16 vCPUs (AMD EPYC, Intel Xeon)."]}